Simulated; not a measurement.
{"formula": "CsBeAsO4", "space_group": "Pna2_1", "property": "band gap under pressure", "method": {"name": "r²SCAN, from cells of slightly less and more volume with the shape and atoms relaxed, at 0 K", "program": "dft", "known_error": "In our tests of r²SCAN on nine mostly stiff crystals without moments, the gap's dE/d ln V was on average 1.0 eV from the measured one and its dE/dP 7 meV per GPa, though a soft crystal's error per GPa can be many times that."}, "notes": ["The remaining notes are on the crystal's structure and ground state.", "The gap in r²SCAN is typically 20 to 30% too narrow, by our tests."], "values": {"gap_slope_with_pressure_meV_per_GPa": 64.8, "gap_slope_with_log_volume_eV": -3.55, "least_direct_gap_slope_with_log_volume_eV": -3.55, "hydrostatic_bulk_modulus_GPa": 54.8}, "structure": {"cell": {"a": 9.412, "b": 8.846, "c": 5.167}, "sites": [["Cs", "4a", 0.0061, 0.1826, 0], ["Be", "4a", 0.1706, 0.405, 0.4993], ["As", "4a", 0.1742, 0.5858, 0.9977], ["O", "4a", -0.0001, 0.6225, 0.9823], ["O", "4a", 0.2228, 0.4464, 0.7921], ["O", "4a", 0.2239, 0.538, 0.3003], ["O", "4a", 0.2416, 0.2445, 0.4081]], "relaxed_in": "r²SCAN", "starting_structure": "a measured one from the Crystallography Open Database"}, "ground_state": {"method": "r²SCAN", "program": "dft", "energy_above_hull_meV_per_atom": 0, "band_gap_eV": 4.99, "magnetic_order": "none"}, "notes_on_the_results": {"notes": ["With 2% less and more volume (steps of 0.02 in ln V), and the shape and atoms relaxed, the pressure changes by +1.13 and −1.06 GPa, which is a bulk modulus of 54.8 GPa. Each 1% of volume changes a by 0.13%, b by 0.47% and c by 0.40%.", "The r²SCAN gap changes by +71 meV when squeezed and by −71 meV when stretched, so dE/d ln V is −3.55 eV and dE/dP is 64.8 meV per GPa.", "The gap stays direct, so the least direct gap has nearly the same slope."]}, "run_times": {"this_property": ["r²SCAN relaxation in a fixed cell, 8 runs (28 atoms, 90 k-points): from 20 s (2 steps) to 40 s (6 steps) on 16 vCPUs (AMD EPYC), summing to 3.6 min.", "r²SCAN single point with band energies, 3 runs (28 atoms, 24 k-points, bands at 52 k-points): 19 s each on 16 vCPUs (AMD EPYC), summing to 57 s.", "Together these used 73 vCPU-minutes."]}}